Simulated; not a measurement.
{"formula": "Sr2Ca3As3", "space_group": "P6_3/mcm", "property": "Bader charges", "method": {"name": "r²SCAN+rVV10, with Bader's analysis of the density", "program": "our DFT code", "known_error": "In our tests on over 100 crystals, our DFT code's and VASP's mean charges of an element differed by 0.01 e in the median, and by about 0.3 e at most, in perchlorates, where our DFT code's match a calculation with all the electrons."}, "notes": ["A Bader charge is not an oxidation state: in a salt it's usually smaller, and in an alloy it also counts how the atoms share the space.", "Our own script averages the atoms' charges, and gives any maximum of the density on a bond between two like atoms of a non-metal or metalloid to those atoms.", "Electrons between the atoms, as in an electride, count as an atom's unless the density has a maximum there."], "caution": "The crystal's structure or ground state is in some doubt; see the notes after the results.", "values": {"mean_charges_e": {"Sr": 1.35, "Ca": 1.31, "As": -2.12}, "mean_basin_volumes_Å3": {"Sr": 19.4, "Ca": 17.6, "As": 43.7}, "electrons_outside_the_atoms_per_formula_unit": 0.28}, "structure": {"cell": {"a": 8.618, "c": 7.13}, "sites": [["Sr", "4d", "1/3", "2/3", 0], ["Ca", "6g", 0.2522, 0, 0.25], ["As", "6g", 0.6139, 0, 0.25]], "relaxed_in": "r²SCAN+rVV10", "starting_structure": "a calculated one from the Alexandria database"}, "ground_state": {"method": "r²SCAN+rVV10", "program": "our DFT code", "energy_above_hull_meV_per_atom": 18, "magnetic_order": "ferromagnetic", "kind_of_order_is_decided_in_this_method": false}, "notes_on_the_results": {"notes": ["The density has maxima away from the nuclei, whose 0.28 electrons per formula unit belong to no atom.", "The basins leave out 3% of the cell, where the density is under 0.001 electrons per bohr³ or belongs to no atom.", "The remaining notes are on the crystal's structure and ground state.", "The magnetic order is undecided, since a rougher run with opposed spins, which are slight within the atomic spheres, ended near or below parallel spins and wasn't followed up. DFT often gives a metal weak moments that the real one lacks, so this one's may not be real."]}, "run_times": {"this_property": ["Our DFT code, r²SCAN+rVV10 single point with Bader charges (16 atoms, 252 k-points, spin-polarised): 54 s on 16 vCPUs (AMD EPYC)."]}}